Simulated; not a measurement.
{"step": "Zr(N(CH3)2)(Cp)* → Zr(N(CH3)2)* + (Cp)*", "abbreviations": {"Cp": "cyclopentadienyl, C5H5"}, "face": "ZrSi₂(021)", "about": "Part of a network of reactions for the thermal atomic layer deposition of ZrSi2 on itself. The slab was cut from the crystal at rev-vdW-DF2's lattice (a = 3.698, b = 14.789, c = 3.674 Å), and is 8.9 Å thick, with its lowest 56% of atoms held and Si outermost. In rev-vdW-DF2 it had the lowest surface energy, by only 2.8%, of 36 endings of 9 low-index faces that aren't polar, each in its smallest cell, at chemical potentials midway between those of the film's equilibria with its two neighbouring solids. In rev-vdW-DF2's tests of this slab with Cl, CO and an adatom, a finer k-mesh than the energies' moved an energy of adsorption by up to 0.02 eV (1.3%), a wider cell (where the site was the same) by 0.03 eV (2.3%), and more held layers by 0.10 eV (7.1%), where the percentages are of those energies' mean size. By rev-vdW-DF2's static energies this ending would take up more Si even at the film's Si-poor limit, so a lone fragment here binds to a face that would probably be partly covered.", "method": "Plane-wave PAW DFT in our DFT code. rev-vdW-DF2 made the structures and vibrations, from starts that learned potentials proposed, and r²SCAN+rVV10, optB88-vdW and RPBE are single points on those structures. optB88-vdW is close kin to rev-vdW-DF2, so their agreement shows little, and RPBE has no dispersion, so it binds large fragments too weakly. A star marks what is adsorbed. Each fragment is alone in its cell on a clean face, where a film that grows is crowded and rough. Energies are electronic, with no zero-point energy unless they say so. The slab is Zr18Si36, with its lowest 30 atoms held, in a cell of 0.92 nm² by 27.5 Å, with a dipole correction. Its k-mesh is 2×2 shifted for structures and 3×3 for energies, which are extrapolated from a Gaussian smearing of 0.2 eV. Each energy had a search for lower electronic states. rev-vdW-DF2's also tested for a magnet, and the other methods have spin only where it found one. Wavenumbers are with the slab held still, so by the reduced mass the stretch of a bond to one of its atoms is too low, by up to about half where that atom is much the lighter. Reactants and products are each at their lowest found, and apart, from runs that aren't among those timed here. Atoms count as bonded within 1.22 times the sum of their covalent radii plus 0.1 Å, and hollows of different stacking aren't told apart.", "search": "The learned potential PET-MAD began 64 scans, and refined the lowest, which it also tried at 24 other places. Another learned potential climbed from 32 copies of the lowest tops. DFT tried 2 of the lowest paths, and a lower one may exist. Moves between sites and conformers are taken to be faster than the step. One calculator jumped between all these structures, which is the likely cause of any warning on its trajectory's energy.", "known_errors": ["Against 15 barriers of small molecules on Ru, Rh, Ir and NiAl, derived from measurements (three are those of functionals that match molecular beams, one of them RPBE), the mean absolute error was 0.41 eV (46% of the mean size) in rev-vdW-DF2, 0.50 (55%) in r²SCAN+rVV10, 0.35 (39%) in optB88-vdW and 0.16 (18%) in RPBE. On average rev-vdW-DF2 put the 7 from the gas 0.56 eV (77%) too low, the 5 splittings on the surface 0.29 eV (31%) too low and the 3 recombinations 0.28 eV (22%) too high. In rev-vdW-DF2, 29 differences between them of over 0.2 eV (0.87 on average) were 58% off, and 86% had the right sign. So rev-vdW-DF2 missed our pass mark (0.2 eV and 25%, with differences under 50% off and 85% right in sign). RPBE met it. Trends between faces are barely tested. No measured case had a halogen, a precursor or a large ligand, or was on Mo or a silicide.", "In all 26 whole reactions that were checked against tabulated enthalpies (of metal halides, carbonyls and RuO₄), all four methods put the way from the gaseous precursor to the film too far uphill, by a mean 1.6 to 1.9 eV a molecule (47% to 57% of the mean size). Their spread doesn't show this error, and how it's shared among the steps is unknown.", "A random 162 steps were searched again on PET-MAD alone, about three times as hard and from another seed. In rev-vdW-DF2 its top was over 0.1 eV lower (about 14% of a typical barrier) in 24, and that much higher in 11. Only 10 of the lower ones were converged saddles that lead to the products, and those were at most 0.5 eV lower.", "As a test of the program alone, VASP made r²SCAN+rVV10 single points on the same structures for 1099 steps of smaller fragments without spin. Its barriers differed from our DFT code's by a mean 0.004 eV (0.6% of their mean size), and by at most 0.03."], "outcome": "The top is a saddle that was converged on DFT's forces, with a negative curvature along its mode. DFT relaxations from its two sides gave the structures before and after it. Those could stop at 0.05 eV/Å, so either may be a shelf and no true minimum.", "top_above_the_reactants_eV": {"rev-vdW-DF2": 1.8, "r²SCAN+rVV10": 1.95, "optB88-vdW": 1.76, "RPBE": 1.35, "range": "0.60 eV, 35% of their mean size (0.19 eV without RPBE)"}, "reaction_energy_eV": {"rev-vdW-DF2": 1.09, "r²SCAN+rVV10": 1.13, "optB88-vdW": 1.09, "RPBE": 0.71, "range": "0.42 eV, 42% of their mean size (0.04 eV without RPBE)", "signs": "agree"}, "rates": {"about": "By transition-state theory, at kT/h over the highest in free energy of the top and the two sides, with no tunnelling, diffusion or count of equivalent paths. Where two fragments meet, a constant is per site, and is to be multiplied by both coverages. The adsorbate's atoms vibrate harmonically on a rigid slab, with imaginary modes and those under 50 cm⁻¹ raised to that, which understates the entropy of what is loosely bound.", "°C": [200, 300, 400], "forward": {"rev-vdW-DF2_zero_point_change_to_the_top_eV": -0.09, "rev-vdW-DF2_prefactor_over_the_top_at_300_°C_per_s": "2.0e+14", "log10_rate_constant_per_s": {"rev-vdW-DF2": [-4.0, -0.7, 1.6], "r²SCAN+rVV10": [-5.6, -2.0, 0.5], "optB88-vdW": [-3.6, -0.4, 1.9], "RPBE": [0.8, 3.2, 4.9], "range": [6.4, 5.2, 4.4], "range_without_RPBE": [2.0, 1.6, 1.4]}}, "backward": {"rev-vdW-DF2_zero_point_change_to_the_top_eV": -0.03, "rev-vdW-DF2_prefactor_over_the_top_at_300_°C_per_s": "3.1e+12", "log10_rate_constant_per_s": {"rev-vdW-DF2": [5.3, 6.6, 7.5], "r²SCAN+rVV10": [4.1, 5.6, 6.6], "optB88-vdW": [5.6, 6.8, 7.7], "RPBE": [5.9, 7.1, 7.9], "range": [1.8, 1.5, 1.3], "range_without_RPBE": [1.5, 1.2, 1.1]}}}, "in_rev-vdW-DF2": {"apart": {"Zr(N(CH3)2)(Cp)*": "Zr to 3 Si and 3 Zr; N to 1 Zr", "Zr(N(CH3)2)*": "Zr to 4 Si and 2 Zr", "(Cp)*": "C to 1 Si; C to 1 Zr"}, "along_the_path": {"before": {"eV_against_the_top_on_the_structures_mesh": -0.55, "parting_Zr1–C17_Å": 2.59, "bonded": "Zr to 3 Si and 3 Zr; C to 1 Si"}, "top": {"eV_against_the_top_on_the_structures_mesh": 0.0, "parting_Zr1–C17_Å": 3.68, "bonded": "Zr to 4 Si and 2 Zr; C to 1 Si"}, "after": {"eV_against_the_top_on_the_structures_mesh": -0.03, "parting_Zr1–C17_Å": 3.85, "bonded": "Zr to 4 Si and 2 Zr; C to 1 Si"}}, "at_the_top": {"bonds_to_the_slab_Å": {"Zr1–Si(s)": [2.65, 2.65, 2.92, 3.17], "Zr1–Zr(s)": [3.16, 3.17], "C13–Si(s)": [2.33]}, "own_bonds_Å": {"Zr1–N6": 2.05, "C2–N6": 1.45, "N6–C7": 1.45, "C11–C13": 1.44, "C13–C15": 1.44, "C15–C17": 1.39, "C11–C19": 1.42, "C17–C19": 1.44}, "bader_charge_e": 0.6, "bader_charges_e": {"Zr1": 1.48, "C2": 0.34, "N6": -1.17, "C7": 0.34, "C11": -0.12, "C13": -0.21, "C15": -0.05, "C17": -0.08, "C19": -0.14}, "work_function_eV": {"clean": 4.95, "with_it": 4.04}, "d_band_centre_of_the_bonded_atoms_when_clean_eV": 1.31, "largest_move_of_a_slab_atom_Å": 0.22, "wavenumbers_cm-1": "52i 43 54 66 73 84 89 107 131 142 166 172 175 224 251 276 300 521 553 561 687 744 771 795 813 846 866 927 977 990 1031 1042 1052 1058 1099 1109 1140 1230 1234 1317 1338 1386 1390 1411 1413 1424 1434 1439 1457 2857 2862 2895 2903 2959 2963 3075 3103 3113 3118 3130", "structure_Å": "Zr1 0.00 0.00 0.88; C2 1.10 0.93 3.63; H3 0.48 1.37 4.44; H4 1.41 1.74 2.96; H5 2.01 0.51 4.09; N6 0.36 -0.09 2.89; C7 -0.09 -1.19 3.73; H8 0.76 -1.70 4.21; H9 -0.77 -0.84 4.54; H10 -0.64 -1.93 3.13; C11 -5.15 1.14 1.86; H12 -6.05 1.71 1.63; C13 -5.09 -0.27 2.13; H14 -5.98 -0.89 2.26; C15 -3.81 -0.53 2.72; H16 -3.45 -1.51 3.03; C17 -3.09 0.66 2.76; H18 -2.07 0.78 3.14; C19 -3.90 1.70 2.21; H20 -3.70 2.77 2.28; Si(s) 0.40 -0.26 -2.00; Zr(s) -0.15 2.44 -1.13; Zr(s) -2.29 -0.77 -1.17; Si(s) 0.01 -2.33 -0.38; Si(s) 2.13 0.86 -0.44; Si(s) -2.56 1.68 0.07; Si(s) -4.71 -1.24 0.05"}}, "run_times": ["a search for a fragment's poses with the learned potential PET-MAD (74 atoms): 669 s on 16 vCPUs (AMD EPYC).", "a search for a step's saddles with the learned potential PET-MAD (74 atoms): 2,357 s on 16 vCPUs (AMD EPYC).", "rev-vdW-DF2 search for a saddle and its ends in our DFT code, with the learned potential PET-MAD choosing the steps, 2 runs (74 atoms): 288 to 555 s each on 16 vCPUs (AMD EPYC).", "rev-vdW-DF2 relaxation of a slab in our DFT code (54 atoms): 18 s on 16 vCPUs (AMD EPYC).", "rev-vdW-DF2 single point on a slab in our DFT code, with a search for lower electronic states, 3 runs (54 to 74 atoms): 10 to 330 s each on 16 vCPUs (AMD EPYC, Intel Xeon).", "r²SCAN+rVV10 single point on a slab in our DFT code, with a search for lower electronic states, 2 runs (54 to 74 atoms): 214 to 227 s each on 16 vCPUs (AMD EPYC, Intel Xeon).", "optB88-vdW single point on a slab in our DFT code, with a search for lower electronic states, 2 runs (54 to 74 atoms): 61 to 75 s each on 16 vCPUs (Intel Xeon).", "RPBE single point on a slab in our DFT code, with a search for lower electronic states, 2 runs (54 to 74 atoms): 42 to 45 s each on 16 vCPUs (Intel Xeon).", "searches for saddles and their ends with a learned potential, and not DFT (74 atoms): 38 s on one shared H100.", "rev-vdW-DF2 force constants of an adsorbate by finite differences in our DFT code, 4 runs (74 atoms): 281 to 891 s each on 16 vCPUs (AMD EPYC, Intel Xeon)."]}